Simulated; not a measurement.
{"formula": "Sc4Ir2In5", "space_group": "P2/m", "property": "plasma frequency and Fermi velocity", "method": {"name": "r²SCAN", "program": "The DFT code and BoltzTraP2 26.3.1", "known_error": "In our tests on 28 metals, its plasma frequencies missed the measured ones by 13% in the median and were mostly too high, most of all in the magnets Fe and FeSn, at 1.7 and 2.6 times the measured."}, "notes": ["BoltzTraP2 interpolated the bands from 13608 irreducible k-points. The sums over the Fermi surface are at 300 K, without spin–orbit coupling. The plasma frequency is Drude's, unscreened. All electrons are taken to have one mean free path λ, which isn't calculated. Correlations that make electrons heavier are left out."], "structure": {"cell": {"a": 7.604, "b": 3.246, "c": 9.456, "beta": 94.39}, "sites": [["Sc", "2m", 0.2944, 0, 0.5615], ["Sc", "2m", 0.3172, 0, 0.1463], ["Ir", "2n", 0.4184, 0.5, 0.3569], ["In", "1b", 0, 0.5, 0], ["In", "2n", 0.0407, 0.5, 0.3311], ["In", "2n", 0.3357, 0.5, 0.8549]], "relaxed_in": "r²SCAN", "starting_structure": "a calculated one from the Alexandria database"}, "values": {"plasma_frequency_eV": 3.92, "rms_fermi_velocity_1e5_m_per_s": 4.71, "resistivity_times_mean_free_path_1e-16_ohm_m2": 16.9, "lowest_plasma_frequency_eV": 2.82, "highest_plasma_frequency_eV": 5.16, "resistivity_times_mean_free_path_along_best_axis_1e-16_ohm_m2": 11.1, "resistivity_times_mean_free_path_along_worst_axis_1e-16_ohm_m2": 26.6}, "ground_state": {"method": "r²SCAN", "program": "dft", "energy_above_hull_meV_per_atom": 9, "magnetic_order": "none"}, "notes_on_the_results": {"notes": ["The plasma frequency is 5.16 eV along b, 3.40 at 8° from [101] and 2.82 at 20° from [10−1], with a root mean square of 3.92. On their own k-mesh, these sums have 0.56 states per eV and atom at the Fermi level.", "The resistivity times λ is 11.1 × 10⁻¹⁶ Ω m² along b, 20.0 at 3° from [101] and 26.6 at 15° from [10−1], with a harmonic mean of 16.9."]}, "run_times": {"this_property": ["r²SCAN single point with band energies, 23 runs (11 atoms, 180 k-points): from 14 s (bands at 95 k-points) to 54 s (bands at 1,512 k-points) on 16 vCPUs (AMD EPYC), summing to 13 min.", "BoltzTraP2, band interpolation and Boltzmann transport, 4 runs (11 atoms, 8 bands): from 5 s (95 irreducible k-points) to 15 s (1,783 irreducible k-points) on 4 vCPUs (AMD EPYC), summing to 34 s.", "BoltzTraP2, band interpolation and Boltzmann transport, 2 runs (11 atoms, 9 bands): 58 s (4,962 irreducible k-points) and 11 min (13,608 irreducible k-points) on 32 vCPUs (Intel Xeon).", "Together these used 9.7 vCPU-hours."]}}